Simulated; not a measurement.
{"formula": "Bi2O3", "space_group": "Pccn", "property": "infrared spectrum", "method": {"name": "r²SCAN, from the harmonic vibrations at Γ and the Born charges", "program": "dft", "known_error": "In our tests of r²SCAN on 200 measured infrared and Raman lines of 41 crystals, half of the frequencies were within 1.6% and nine in ten within 7%, soft ones worst, but no intensity was compared with a measurement."}, "notes": ["By symmetry, the optical modes are 7Ag + 7B1g + 8B2g + 8B3g, seen in Raman spectra alone; 6B1u + 7B2u + 7B3u, seen in infrared spectra alone; and 7Au, seen in neither.", "The lines are at their harmonic, transverse frequencies. Stability away from Γ wasn't calculated. Only some are described one by one, mostly the strongest. Intensities are areas, averaged over directions and for a mole of the formula as it's written. A relative one has the largest as 100, and is null where symmetry forbids the line. Brackets give the direction of the field that is absorbed. Only the main shares of the kinetic energy are given. A line with no motion named may still stretch bonds.", "The values leave out spin–orbit coupling."], "values": {"infrared_active_lines": 20, "strongest_line_cm-1": 326, "its_intensity_km_per_mol": 1367, "total_intensity_km_per_mol": 4731, "highest_polar_longitudinal_frequency_cm-1": 606, "lines": [{"frequency_cm-1": 32, "symmetry": "Au", "relative_intensity": null, "raman_active": false, "kinetic_energy": "Bi 84%, O 16%"}, {"frequency_cm-1": 94, "symmetry": "B2u (∥ b)", "relative_intensity": 31, "raman_active": false, "kinetic_energy": "Bi 60%, O 40%"}, {"frequency_cm-1": 160, "symmetry": "B2u (∥ b)", "relative_intensity": 10, "raman_active": false, "kinetic_energy": "O 69%, Bi 31%"}, {"frequency_cm-1": 304, "symmetry": "B1u (∥ c)", "relative_intensity": 55, "raman_active": false, "kinetic_energy": "O 90%"}, {"frequency_cm-1": 326, "symmetry": "B2u (∥ b)", "relative_intensity": 100, "raman_active": false, "kinetic_energy": "O 92%", "motion": "stretches Bi–O"}, {"frequency_cm-1": 370, "symmetry": "B3u (∥ a)", "relative_intensity": 23, "raman_active": false, "kinetic_energy": "O 96%", "motion": "stretches Bi–O"}, {"frequency_cm-1": 454, "symmetry": "B1u (∥ c)", "relative_intensity": 45, "raman_active": false, "kinetic_energy": "O 97%", "motion": "stretches Bi–O"}, {"frequency_cm-1": 465, "symmetry": "B2u (∥ b)", "relative_intensity": 9, "raman_active": false, "kinetic_energy": "O 96%", "motion": "stretches Bi–O"}, {"frequency_cm-1": 510, "symmetry": "B3u (∥ a)", "relative_intensity": 41, "raman_active": false, "kinetic_energy": "O 95%", "motion": "stretches Bi–O"}, {"frequency_cm-1": 611, "symmetry": "B1g", "relative_intensity": null, "raman_active": true, "kinetic_energy": "O 97%", "motion": "stretches Bi–O"}], "all_absorbing_lines_cm-1": [38, 45, 94, 95, 101, 146, 160, 160, 224, 239, 270, 304, 326, 370, 454, 465, 510, 560, 562, 600], "their_relative_intensities": [4, 2, 31, 0, 1, 7, 1, 10, 6, 0, 1, 55, 100, 23, 45, 9, 41, 5, 5, 1]}, "structure": {"cell": {"a": 5.118, "b": 12.688, "c": 5.601}, "sites": [["Bi", "8e", 0.0418, 0.1261, 0.1823], ["O", "4c", 0.25, 0.25, 0.4902], ["O", "8e", 0.1255, 0.0575, 0.8342]], "relaxed_in": "r²SCAN", "starting_structure": "a measured one from the Crystallography Open Database"}, "ground_state": {"method": "r²SCAN", "program": "dft", "energy_above_hull_meV_per_atom": 0, "magnetic_order": "none"}, "notes_on_the_results": {"notes": ["The Born charges, as means over directions and each element's atoms, are 3.85 for Bi and −2.57 for O.", "The remaining notes are on the crystal's structure and ground state.", "Without spin–orbit coupling, a wide gap in r²SCAN of an oxide of Bi is typically within about 10% of the measured edge of absorption."]}, "run_times": {"this_property": ["r²SCAN DFPT Γ-point phonons, permittivity and Born charges with their ground state (20 atoms, 48 k-points, 192-point k-mesh for the field's response in a reduced basis): 14 min on 16 vCPUs (AMD EPYC)."]}}